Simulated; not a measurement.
{"defect": "a vacancy of O", "place": "1.8 Å into the amorphous La₂O₃ from interface 1, amorphous La₂O₃ under amorphous SiO₂", "stack": "amorphous La₂O₃ on amorphous SiO₂", "series": ["the O vacancy in a stack of amorphous La₂O₃ on amorphous SiO₂, by its depth at interface 1, amorphous La₂O₃ under amorphous SiO₂"], "model": "The clean cell has 195 atoms and is 11.0 × 11.0 Å in the plane. It repeats 13 Å of amorphous La₂O₃ and 13 Å of amorphous SiO₂, with no vacuum. The periodic stack has 13 Å of amorphous La₂O₃ and 13 Å of amorphous SiO₂, with two abrupt interfaces and no hydrogen. Both glasses were melted and quenched together, with walls to keep their cations from mixing, on the learned potential NEP89, and then annealed on the learned potential PET-MAD, while a restraint kept the layers from polarising along the normal. This one was chosen from 8 that r²SCAN relaxed, by their energies, gaps, built-in fields and odd coordinations. r²SCAN aged it by keeping whichever of 280 local disturbances lowered it, and relaxed its atoms and its period at a fixed area. It is one model of many possible local structures.", "method": "Plane-wave PAW DFT in our DFT code, with waves that fade out about a cutoff of 510 eV and end at 561, the one k-point (¼, ¼, ¼) and 0.01 eV of Gaussian smearing. The meta-GGA r²SCAN and the screened hybrid HSE06 each relaxed all the atoms, at a fixed lattice. The learned potential PET-MAD, which knows no charge, relaxed 40 starts near this site and proposed 4 forms. Rough neutral single points, and then the relaxed states' orbitals, suggested which charges could be stable with the Fermi level between about -1.6 and 5.4 eV on HSE06's scale below. No charge past ±4 was tried, nor past ±2 in a cell that differs from the clean one only by an O atom or an added H. r²SCAN relaxed the likeliest forms, and some that were built by rule, with the charge +2, +1, 0 or −1. In each charge that it held, it also relaxed any new form among the lowest two that another learned potential found from those forms and 32 or more distortions. That search had two rounds, whose starts and forms are counted together, repeats included. The second had more and other distortions, and handed up to twice as many forms to r²SCAN. In the end, in the model of the images, one Gaussian and its dipole were replaced, unless that gave a lower energy, by three Gaussian charges of either sign, at the defect's centre and 4 Å above and below it, which add up to its own and are fitted to the far atoms' potential. The forms were then ranked again. HSE06 relaxed the lowest of them and further starts, with the charge +2, +1, 0 or −1. Each charge's lowest state was then solved again, in every functional, with a free spin and a search for lower electronic states. A charge counts only if it stays at the defect. Its periodic images are removed by this study's own solution of Komsa and Pasquarello's model, with a Gaussian charge and a fitted dipole between layers of calculated permittivity, lined up at the far atoms. As a check, HSE06 relaxed each state again in a cell of twice the area, without that search. A layer's band edges are calculated apart, in the same functional on a k-mesh, and lined up by the potential at its inner atoms. They are the bulk material's, and lack a thin layer's confinement, though a monolayer's are those of the lone sheet. A crystal's have r²SCAN's shift from spin–orbit coupling, which nothing else has, and a glass's lie in the tails of its bands. No energy has vibrations or temperature.", "known_errors": "Against 10 measured levels of dangling bonds at Si and SiC under SiO₂, HSE06 was 0.58 eV off on average (28% of the gap). That failed our check, as it did no better between like cases than predicting no change. On Si its +1/0 levels were on average 0.31 eV too low (28%), and its 0/−1 levels 0.13 eV too high (12%). On SiC those of a C adatom over a second-layer C, which may not be the measured centre, were 2.01 eV too high (62%). Against 46 measured levels of main-group defects in bulk crystals, placed in the middle of such stacks' channels, HSE06 gave a value for 43, and was 0.13 eV off on average (7% of the gap). That missed our marks, but beat predicting no change between like cases. Against 24 measured levels of transition metals placed likewise, HSE06 was 0.18 eV off on average (13% of the gap). That passed our check. Against 9 measured levels in insulators, which are less surely assigned, HSE06 gave a value for 7, and was 0.54 eV off on average (8% of the insulator's calculated gap), mostly too low. That missed our marks, but beat predicting no change between like cases. Against 36 measured valence offsets at insulators, HSE06 was 0.73 eV off on average (36% of their size), mostly too low. That missed our marks, but beat predicting no change between like cases. HSE06's isotropic hyperfine couplings were a median of 22% from 9 measured ones. That missed our marks, but beat predicting no change between like cases. A 4×4 k-mesh moved r²SCAN's formation energies of seven defects by up to 0.03 eV (about 1%) in a stack on Si that is 12 Å wide, and a Si vacancy's by 0.18 eV (about 5%) in one of 11 Å. The search for forms had one round unless the method says two, and it can miss a lower one, above all in a glass. After one round, a harder search put some charge over 0.1 eV lower in r²SCAN in 18 of 70 random defects, by 0.55 eV on average (19% of those formation energies) and up to 1.3. After two, a third round did so in 8 of 50 others, by 0.47 eV on average (23% of those formation energies) and up to 1.0. A state with fewer than two unpaired electrons had our DFT code's light search for lower electronic states, and its standard one lowered none of 180 such states. In 139 defects, VASP's r²SCAN levels on the same structures differed by 0.02 eV on average (0.8% of the first layer's HSE06 gap).", "notes": ["In r²SCAN the search found a lower electronic state for charge 0, whose energy is given without a relaxation of its own.", "In HSE06's charge +2 every held start rebonded, so that the defect left the site at which it was made, or spread into the glass. A level to a charge that stayed includes that rearrangement, which needn't be undone when the carrier returns.", "In r²SCAN charge +1 lies 0.52 eV lower, by its relaxation alone, once the defect has moved to a site nearby, which isn't counted here.", "In charge +2 and 0 the atoms ended in different forms in HSE06 and r²SCAN, so part of their difference is one of structure.", "In HSE06's charge +2 the atoms that have moved or rebonded reach nearly or right across the cell, so that form may need its own periodic images. ", "No vacancy was annealed. An ionic glass can close up around an ionised one, so charge +2 may reach lower forms, which would raise its levels. In two bulk cells of amorphous IGZO, anneals gained 0.5 to 0.9 eV, though much of that may have been the glass's own ageing.", "A level within about 1 eV of an edge of amorphous La₂O₃ may be that of a carrier which the glass traps by itself, beside the defect.", "In the cell of twice the area, the stack rearranged far from the defect in charge 0, so that gives no check."], "conventions": "Edges, levels and orbitals count from each functional's own valence edge of amorphous La₂O₃, where that layer comes nearest to the defect. A formation energy has the Fermi level there, and exchanges atoms with O₂ molecules. Atoms keep their numbers in the clean stack. The near atoms' places count from the defect's centre, with z across the layers. Each is at its periodic image nearest that, so a bond may cross the cell's edge. An IAO charge is an atom's charge in our DFT code's intrinsic atomic orbitals. A distortion includes any shift of whole layers against each other, which so small a cell can exaggerate.", "the_site_in_the_clean_stack_in_HSE06": {"atoms": [{"atom": "O45", "bonds_angstrom": ["La 2.284", "La 2.438", "La 2.593", "La 2.687"], "bond_angles_degrees": [100.2, 100.6, 101.6, 109.9, 110.7, 129.0], "iao_charge": -0.75}], "distances_between_its_neighbours_angstrom": [3.83, 3.87, 3.97, 4.05, 4.14, 4.4]}, "band_edges_eV": {"HSE06": {"amorphous La₂O₃": {"valence": 0.0, "conduction": 4.72}, "amorphous SiO₂": {"valence": -2.08, "conduction": 5.39}}, "HISS": {"amorphous La₂O₃": {"valence": 0.0, "conduction": 5.35}, "amorphous SiO₂": {"valence": -2.36, "conduction": 6.18}}, "TASK": {"amorphous La₂O₃": {"valence": 0.0, "conduction": 4.85}, "amorphous SiO₂": {"valence": -2.14, "conduction": 6.35}}, "r²SCAN": {"amorphous La₂O₃": {"valence": 0.0, "conduction": 3.73}, "amorphous SiO₂": {"valence": -1.87, "conduction": 4.49}}}, "lowest held charges as the Fermi level rises through the gap of amorphous La₂O₃": {"HSE06": ["+2", "0"], "HISS": ["+2", "0"], "TASK": ["+2", "0"], "r²SCAN": ["+2", "0"]}, "charge_transition_levels": [{"charges": "+2/+1", "eV": {"HSE06": 4.37, "HISS": 4.89, "TASK": 4.23, "r²SCAN": 3.6}, "against amorphous La₂O₃": {"in the gap": ["HSE06", "HISS", "TASK", "r²SCAN"]}, "in_HSE06": {"both_charges_can_be_the_lowest": false, "note": "The two charges differ in their bonds, so the distortion and any relaxation energy include that rebonding, which may have a barrier.", "from the edges of amorphous La₂O₃, eV": {"over_valence": 4.37, "under_conduction": 0.36}, "from the edges of amorphous SiO₂, eV": {"over_valence": 6.45, "under_conduction": 1.02}, "at the fixed atoms of charge +2": {"vertical_level_eV": 4.8}, "at the fixed atoms of charge +1": {"vertical_level_eV": 2.27}}}, {"charges": "+2/0", "eV": {"HSE06": 4.25, "HISS": 4.78, "TASK": 4.13, "r²SCAN": 3.52}, "against amorphous La₂O₃": {"in the gap": ["HSE06", "HISS", "TASK", "r²SCAN"]}, "in_HSE06": {"both_charges_can_be_the_lowest": true, "note": "The two charges differ in their bonds, so the distortion and any relaxation energy include that rebonding, which may have a barrier.", "from the edges of amorphous La₂O₃, eV": {"over_valence": 4.25, "under_conduction": 0.48}, "from the edges of amorphous SiO₂, eV": {"over_valence": 6.33, "under_conduction": 1.14}}}, {"charges": "+1/0", "eV": {"HSE06": 4.13, "HISS": 4.67, "TASK": 4.03, "r²SCAN": 3.43}, "against amorphous La₂O₃": {"in the gap": ["HSE06", "HISS", "TASK", "r²SCAN"]}, "in_HSE06": {"both_charges_can_be_the_lowest": false, "note": "The two charges differ in their bonds, so the distortion and any relaxation energy include that rebonding, which may have a barrier.", "from the edges of amorphous La₂O₃, eV": {"over_valence": 4.13, "under_conduction": 0.59}, "from the edges of amorphous SiO₂, eV": {"over_valence": 6.21, "under_conduction": 1.26}, "at the fixed atoms of charge +1": {"vertical_level_eV": 4.91, "relaxation_energy_eV": 0.78}, "at the fixed atoms of charge 0": {"vertical_level_eV": 3.3, "relaxation_energy_eV": 0.83}}}], "charge_states": [{"charge": "+2", "formation_energy_eV": {"HSE06": -2.1, "HISS": -2.89, "r²SCAN": -0.41}, "in_HSE06": {"net_spin_moment_mu_B": 0, "atoms": [{"atom": "La36", "bonds_angstrom": {"O126": 2.27, "O157": 2.449, "O151": 2.453, "O181": 2.56, "O54": 2.633, "O70": 2.634, "O60": 2.756}, "iao_charge": 1.24, "iao_charge_in_the_clean_stack": 1.21}, {"atom": "La24", "bonds_angstrom": {"O48": 2.365, "O142": 2.369, "O131": 2.397, "O126": 2.473, "O187": 2.656, "O181": 2.816, "O62": 2.985}, "iao_charge": 1.2, "iao_charge_in_the_clean_stack": 1.19}, {"atom": "La34", "bonds_angstrom": {"O89": 2.323, "O190": 2.393, "O62": 2.475, "O63": 2.482, "O126": 2.491, "O64": 2.853}, "iao_charge": 1.19, "iao_charge_in_the_clean_stack": 1.2}, {"atom": "La31", "bonds_angstrom": {"O85": 2.272, "O142": 2.31, "O79": 2.503, "O158": 2.534, "O70": 2.747}, "iao_charge": 1.22, "iao_charge_in_the_clean_stack": 1.21}, {"atom": "La1", "bonds_angstrom": {"O70": 2.239, "O167": 2.293, "O64": 2.374, "O157": 2.432, "O84": 2.55}, "iao_charge": 1.15, "iao_charge_in_the_clean_stack": 1.08}, {"atom": "O126", "bonds_angstrom": {"La36": 2.27, "La24": 2.473, "La34": 2.491}, "bond_angles_degrees": [102.5, 106.9, 141.1], "iao_charge": -0.76, "iao_charge_in_the_clean_stack": -0.71}, {"atom": "La8", "bonds_angstrom": {"O132": 2.296, "O153": 2.323, "O81": 2.436, "O66": 2.443, "O178": 2.608, "O56": 2.837}, "iao_charge": 1.09, "iao_charge_in_the_clean_stack": 1.1}, {"atom": "O168", "bonds_angstrom": {"La12": 2.308, "La3": 2.407, "La11": 2.587}, "bond_angles_degrees": [94.4, 111.0, 135.4], "iao_charge": -0.77, "iao_charge_in_the_clean_stack": -0.77}], "distances_across_the_defect_angstrom": {"La36–La24": 3.7, "La24–La34": 3.99, "La24–La31": 4.15, "La36–La31": 4.2, "La36–La34": 4.49, "La34–La31": 4.67}, "new_bonds_angstrom": {"La2–O160": 2.95, "La8–O81": 2.44, "La14–O56": 2.9, "La14–O176": 3.14, "La18–O55": 2.99, "La20–O73": 2.57, "La24–O126": 2.47, "La31–O79": 2.5, "La34–O62": 2.48, "La36–O126": 2.27}, "broken_bonds_angstrom": {"La1–O126": 3.58, "La8–O168": 3.29, "La10–O81": 3.44, "La14–O79": 4.09, "La20–O126": 5.47, "La27–O55": 3.59, "La31–O126": 3.28, "La33–O81": 3.45}, "largest_move_of_a_host_atom_angstrom": {"within 5 Å": 2.99, "beyond": 1.14}, "included_correction_for_periodic_images_eV": 0.04, "near_atoms_angstrom": {"O126": [-0.05, 0.15, 0.11], "La36": [1.02, -1.16, 1.62], "La24": [-1.96, -1.26, -0.57], "La34": [-0.73, 2.52, -0.27], "O142": [-0.27, -1.97, -2.06], "O70": [2.94, -0.57, -0.09], "La31": [1.67, -0.8, -2.52], "O181": [-1.3, -2.17, 2.01], "O62": [-2.98, 1.55, -0.56], "O89": [0.0, 2.54, -2.47], "O63": [-1.76, 2.41, 1.99], "La1": [3.21, 1.48, 0.75], "O54": [0.91, -3.5, 0.42], "O157": [2.48, 0.4, 2.8], "O64": [1.64, 3.22, 1.17], "O187": [-3.59, -0.98, 1.51], "Si106": [-2.67, -1.62, 2.7], "O48": [-2.07, -3.61, -0.36], "O60": [0.3, -0.92, 4.27], "O151": [2.8, -2.81, 1.97], "O131": [-3.2, -1.96, -2.5], "O158": [2.19, 0.92, -4.31], "O190": [-0.71, 4.91, -0.19], "O85": [3.18, -2.42, -3.03], "La3": [-1.72, 2.28, -4.14], "O79": [0.79, -1.78, -4.64], "O84": [4.92, 0.33, 2.23], "O167": [5.21, 2.53, 0.34], "O153": [-1.67, -4.47, -3.37], "La12": [-4.91, 2.53, -1.93], "O168": [-3.62, 3.62, -3.5], "O178": [-0.1, 3.51, -5.24], "O66": [-2.35, -3.23, -6.17], "O81": [0.28, -4.58, -6.41], "La8": [-1.77, -5.49, -5.46], "La11": [5.36, 4.65, -4.73], "O132": [-3.97, 5.47, -6.1], "O56": [-1.82, 4.87, -8.22]}}, "higher_forms_without_the_electronic_search": {"r²SCAN": [{"eV_higher": 0.05, "net_spin_moment_mu_B": 0, "new_bonds_angstrom": {"La2–O160": 3.0, "La14–O56": 2.78, "La31–O79": 2.64, "La36–O126": 2.28}, "broken_bonds_angstrom": {"La14–O79": 4.06, "La20–O126": 5.05}}]}}, {"charge": "+1", "formation_energy_eV": {"HSE06": 2.26, "HISS": 2.0, "r²SCAN": 3.18}, "in_HSE06": {"net_spin_moment_mu_B": 1, "atoms": [{"atom": "La36", "bonds_angstrom": {"O151": 2.346, "O157": 2.38, "O70": 2.429, "O181": 2.534, "O54": 2.547, "O60": 2.681}, "iao_charge": 1.09, "iao_charge_in_the_clean_stack": 1.21}, {"atom": "La24", "bonds_angstrom": {"O131": 2.279, "O48": 2.392, "O142": 2.425, "O62": 2.566, "O187": 2.649, "O181": 3.062}, "iao_charge": 1.09, "iao_charge_in_the_clean_stack": 1.19}, {"atom": "La34", "bonds_angstrom": {"O89": 2.21, "O190": 2.276, "O126": 2.503, "O64": 2.551, "O63": 2.572}, "iao_charge": 1.08, "iao_charge_in_the_clean_stack": 1.2}, {"atom": "La31", "bonds_angstrom": {"O142": 2.385, "O85": 2.441, "O70": 2.471, "O126": 2.48, "O158": 2.538}, "iao_charge": 1.14, "iao_charge_in_the_clean_stack": 1.21}, {"atom": "La19", "bonds_angstrom": {"O74": 2.36, "O184": 2.415, "O48": 2.422, "O153": 2.428, "O131": 2.584, "O168": 2.713}, "iao_charge": 1.19, "iao_charge_in_the_clean_stack": 1.16}, {"atom": "O177", "bonds_angstrom": {"La7": 2.178, "La4": 2.365, "La28": 2.563}, "bond_angles_degrees": [90.0, 115.5, 141.9], "iao_charge": -0.7, "iao_charge_in_the_clean_stack": -0.7}], "distances_across_the_defect_angstrom": {"La36–La31": 4.04, "La36–La24": 4.19, "La34–La31": 4.25, "La24–La31": 4.3, "La24–La34": 4.61, "La36–La34": 4.71}, "new_bonds_angstrom": {"La19–O168": 2.71}, "broken_bonds_angstrom": {"La19–O177": 3.19}, "largest_move_of_a_host_atom_angstrom": {"within 5 Å": 0.29, "beyond": 0.36}, "hirshfeld_spins": {"La36": 0.28, "La24": 0.18, "La34": 0.18, "La31": 0.11}, "hyperfine_couplings_MHz": [{"atom": "La36", "isotope": "La-139", "isotropic": 436.3, "principal_values": [406.1, 412.8, 490.1]}, {"atom": "La24", "isotope": "La-139", "isotropic": 183.1, "principal_values": [164.9, 166.9, 217.3]}, {"atom": "La34", "isotope": "La-139", "isotropic": 167.9, "principal_values": [144.8, 148.0, 211.0]}, {"atom": "La31", "isotope": "La-139", "isotropic": 58.0, "principal_values": [51.7, 53.5, 68.8]}], "localised_orbitals": [{"eV": 2.87, "spin": "up", "filling": 1.0, "share_on_the_near_atoms": 0.92, "largest_shares": {"La36": 0.26, "La24": 0.14, "La34": 0.14, "O142": 0.07}}, {"eV": 4.51, "spin": "down", "filling": 0.0, "share_on_the_near_atoms": 0.78, "largest_shares": {"La36": 0.17, "La34": 0.11, "La24": 0.11, "La31": 0.07}}], "included_correction_for_periodic_images_eV": 0.03, "near_atoms_angstrom": {"La36": [1.09, -1.26, 1.75], "La24": [-2.28, -1.3, -0.74], "O142": [-0.33, -1.75, -2.12], "La31": [1.69, -0.5, -2.18], "La34": [-0.21, 2.79, -0.27], "O70": [2.74, -0.73, 0.05], "O126": [1.86, 1.8, -1.25], "O181": [-1.26, -2.17, 2.01], "O63": [-1.64, 2.4, 1.84], "O62": [-3.31, 1.05, -0.69], "La1": [3.14, 1.54, 0.59], "O54": [0.94, -3.45, 0.47], "O157": [2.48, 0.37, 2.8], "O89": [-0.41, 2.92, -2.46], "O64": [1.73, 3.33, 1.29], "O187": [-3.59, -1.06, 1.55], "Si106": [-2.63, -1.68, 2.71], "O48": [-2.14, -3.67, -0.44], "O60": [0.33, -0.98, 4.3], "O151": [2.78, -2.85, 2.12], "O131": [-3.33, -2.18, -2.57], "O158": [2.01, 0.92, -4.26], "O85": [3.03, -2.32, -3.09], "O190": [-0.51, 5.04, -0.18], "La7": [4.8, -1.95, 1.03], "O153": [-1.62, -4.51, -3.47], "O177": [5.23, -2.62, -0.99], "La4": [3.82, -4.33, -1.82], "O168": [-3.67, 3.87, -3.28], "La19": [-3.6, -4.7, -2.08], "La28": [-5.43, -1.74, -3.38], "O74": [-5.36, 5.11, -1.04], "O184": [-5.5, -4.26, -3.5]}}, "change of HSE06's formation energy in a cell of twice the area, eV": -0.06, "higher_forms_without_the_electronic_search": {"HSE06": [{"eV_higher": 0.04, "net_spin_moment_mu_B": 1, "new_bonds_angstrom": {"La8–O81": 2.66, "La17–O89": 2.52, "La19–O168": 2.53, "La34–O62": 2.6}, "broken_bonds_angstrom": {"La8–O168": 3.3, "La17–O142": 3.52, "La19–O177": 3.33, "La24–O62": 3.37}}], "r²SCAN": [{"eV_higher": 0.17, "net_spin_moment_mu_B": 1, "new_bonds_angstrom": {"La7–O166": 2.91, "La25–O64": 2.67}, "broken_bonds_angstrom": {"La19–O177": 3.21, "La34–O64": 4.16, "La34–O126": 3.87}}]}}, {"charge": "0", "formation_energy_eV": {"HSE06": 6.39, "HISS": 6.68, "r²SCAN": 6.62}, "in_HSE06": {"net_spin_moment_mu_B": 0, "atoms": [{"atom": "La36", "bonds_angstrom": {"O157": 2.376, "O151": 2.386, "O181": 2.497, "O54": 2.55, "O70": 2.652, "O60": 2.686}, "iao_charge": 0.98, "iao_charge_in_the_clean_stack": 1.21}, {"atom": "La24", "bonds_angstrom": {"O131": 2.326, "O48": 2.413, "O142": 2.498, "O62": 2.509, "O187": 2.618}, "iao_charge": 1.0, "iao_charge_in_the_clean_stack": 1.19}, {"atom": "La34", "bonds_angstrom": {"O89": 2.208, "O190": 2.338, "O126": 2.533, "O64": 2.567, "O63": 2.581}, "iao_charge": 1.04, "iao_charge_in_the_clean_stack": 1.2}, {"atom": "La31", "bonds_angstrom": {"O142": 2.394, "O70": 2.438, "O126": 2.524, "O85": 2.535, "O158": 2.596}, "iao_charge": 1.06, "iao_charge_in_the_clean_stack": 1.21}], "distances_across_the_defect_angstrom": {"La36–La31": 4.0, "La36–La24": 4.11, "La24–La31": 4.15, "La34–La31": 4.18, "La24–La34": 4.43, "La36–La34": 4.65}, "largest_move_of_a_host_atom_angstrom": {"within 5 Å": 0.25, "beyond": 0.12}, "localised_orbitals": [{"eV": 3.71, "spin": "both", "filling": 1.0, "share_on_the_near_atoms": 0.9, "largest_shares": {"La36": 0.24, "La24": 0.16, "La34": 0.14, "La31": 0.1}}], "included_correction_for_periodic_images_eV": 0.0, "near_atoms_angstrom": {"La36": [1.07, -1.25, 1.77], "La24": [-2.19, -1.17, -0.73], "La31": [1.66, -0.49, -2.12], "La34": [-0.19, 2.75, -0.24], "O142": [-0.32, -1.83, -2.25], "O126": [1.93, 1.88, -1.31], "O70": [2.93, -0.73, -0.05], "O181": [-1.21, -2.2, 2.16], "La1": [3.12, 1.52, 0.57], "O63": [-1.67, 2.48, 1.86], "O54": [0.94, -3.43, 0.46], "O62": [-3.37, 1.05, -0.68], "O89": [-0.44, 2.82, -2.43], "O157": [2.5, 0.34, 2.8], "O187": [-3.5, -1.02, 1.54], "O64": [1.77, 3.36, 1.3], "Si106": [-2.61, -1.64, 2.74], "O48": [-2.1, -3.55, -0.36], "O60": [0.32, -0.89, 4.33], "O151": [2.84, -2.82, 2.05], "O131": [-3.33, -2.06, -2.55], "O158": [1.96, 0.91, -4.28], "O85": [3.05, -2.38, -3.07], "O190": [-0.53, 5.06, -0.16]}}, "higher_forms_without_the_electronic_search": {"r²SCAN": [{"eV_higher": 0.03, "net_spin_moment_mu_B": 0, "broken_bonds_angstrom": {"La34–O62": 3.52}}]}}], "to_add_to_HSE06's_formation_energies_eV": {"with O from amorphous La₂O₃ that is in equilibrium with the element La": -5.65}, "charges_tried_and_not_held": {"HSE06": {"−1": "an electron lay in the stack's own empty states, wholly or in part"}, "r²SCAN": {"−1": "an electron lay in the stack's own empty states, wholly or in part"}}, "agreement_of_the_functionals": {"formation_energies_of_one_sign": "3 of 3"}, "run_times": ["r²SCAN relaxation in our DFT code, 16 runs (194 to 195 atoms): 83 to 1,485 s each on 16 vCPUs (AMD EPYC, AMD EPYC 9755, Intel Xeon, Intel Xeon 6975P-C, Intel Xeon Platinum 8488C).", "search of the defect's forms with the learned potential PET-MAD, 2 runs (194 atoms): 255 to 297 s each on 16 vCPUs (AMD EPYC, Intel Xeon).", "r²SCAN single point with a search for lower states in our DFT code, 4 runs (194 to 195 atoms): 114 to 1,435 s each on 16 vCPUs (AMD EPYC, AMD EPYC 9755).", "r²SCAN rough single points on the proposed forms in our DFT code (194 atoms): 279 s on 16 vCPUs (Intel Xeon).", "relaxations with a learned potential, and not DFT, 6 runs (194 atoms): 6 to 16 s each on one shared H100.", "HSE06 relaxation in our DFT code, 8 runs (194 to 195 atoms): 438 to 4,666 s each on 16 vCPUs (AMD EPYC, AMD EPYC 9755, Intel Xeon).", "HSE06 single point with a search for lower states in our DFT code (195 atoms): 28 s on one H200.", "HSE06 single point with a search for lower states in our DFT code, 7 runs (194 atoms): 426 to 2,706 s each on 32 vCPUs (AMD EPYC, AMD EPYC 9755, Intel Xeon).", "HISS single point with a search for lower states in our DFT code, 3 runs (194 atoms): 544 to 1,675 s each on 32 vCPUs (AMD EPYC, Intel Xeon).", "HISS single point with a search for lower states in our DFT code (195 atoms): 43 s on one H200.", "TASK single point with a search for lower states in our DFT code, 4 runs (194 to 195 atoms): 116 to 3,155 s each on 16 vCPUs (AMD EPYC, Intel Xeon).", "HSE06 relaxation in our DFT code, 4 runs (389 to 390 atoms): 36 to 74 s each on one H100."]}